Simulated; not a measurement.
{"formula": "NaAg2NiCl6", "space_group": "P1", "property": "magnetic ground state among collinear orders", "method": {"name": "r²SCAN+U (U = 2.4 eV on Ni)", "program": "dft", "known_error": "On oxides and halides with a U in our tests, it told rightly whether a magnet has a net moment or is an antiferromagnet in 158 of 184, missed measured ordered moments by 0.3 μB on average, and gave an order to 10 of 11 that really have none. Its competing phases and elements may have used any of our builds. Put on one zero, their energies agreed within 0.13 meV per atom in nine of ten, but about one magnetic run in fifty ended in another state."}, "notes": ["The moments are spins alone, and a site's is that within a sphere whose radius is about 0.4 of its atom's shortest bond.", "A label such as Ag1 counts that element's sites, in the structure's order.", "In our tests on five chlorides and bromides, the gap in r²SCAN with a U was up to 1.5 eV too narrow."], "caution": "Some of these results are doubtful; see the notes after them.", "values": {"magnetic_order": "antiferromagnetic", "kind_of_order_is_decided_in_this_method": true, "net_moment_μB_per_formula_unit": 0.0, "site_moments_μB": {"Ag1": [0.27, -0.27], "Ag2": [0.07, -0.07], "Ni": [1.69, -1.69], "Cl1": [0.11, -0.11], "Cl2": [0.15, -0.15], "Cl3": [0.12, -0.12], "Cl4": [0.07, -0.07], "Cl6": [0.12, -0.12]}, "list_of_orders": [{"order": "the ground state's order (spins opposed in none of the Ni–Ni pairs at 6.46 Å, all at 7.03 Å and all at 7.13 Å)", "energy_meV_per_magnetic_atom": -2.3}, {"order": "parallel spins", "energy_meV_per_magnetic_atom": 0}, {"order": "spins opposed in half of the Ni–Ni pairs at 6.46 Å, none at 7.03 Å and none at 7.13 Å", "energy_meV_per_magnetic_atom": 1.3}, {"order": "spins opposed in half of the Ni–Ni pairs at 6.46 Å, all at 7.03 Å and none at 7.13 Å", "energy_meV_per_magnetic_atom": 4.3}, {"order": "spins opposed in all of the Ni–Ni pairs at 6.46 Å, all at 7.03 Å and none at 7.13 Å", "energy_meV_per_magnetic_atom": 6.3}]}, "structure": {"cell": {"a": 6.46, "b": 6.47, "c": 7.028, "alpha": 63.62, "beta": 64.89, "gamma": 62.3}, "sites": [["Na", "1a", 0, 0, 0], ["Ag", "1a", 0.1856, 0.187, 0.437], ["Ag", "1a", 0.694, 0.7074, 0.894], ["Ni", "1a", 0.5099, 0.5152, 0.4646], ["Cl", "1a", 0.1344, 0.7666, 0.6738], ["Cl", "1a", 0.3022, 0.5674, 0.2175], ["Cl", "1a", 0.4073, 0.1429, 0.6874], ["Cl", "1a", 0.5898, 0.8846, 0.2072], ["Cl", "1a", 0.7387, 0.4281, 0.7017], ["Cl", "1a", 0.8891, 0.2974, 0.2325]], "relaxed_in": "r²SCAN+U (U = 2.4 eV on Ni)", "starting_structure": "a calculated one from the Alexandria database"}, "ground_state": {"method": "r²SCAN+U", "program": "dft", "energy_above_hull_meV_per_atom": 40}, "notes_on_the_results": {"notes": ["By their coarse meshes of k-points, the list's energies can be several meV off.", "Spins are parallel out to 6.69 Å, and opposed in all of the Ni–Ni pairs at 7.03 Å and in all at 7.13 Å. The spins form alternating (001) layers, 6.1 Å apart. With its spins parallel, the net moment is 3.00 μB per formula unit, which counts the spin outside the spheres too.", "This is the lowest state found from 33 collinear starts. The list's distances and energies, per Ni, are from rougher runs with fewer k-points, on the structure relaxed from parallel spins. With the full k-points, and relaxed only where that promised a gain, this state lies 2.4 meV per Ni below parallel spins. Relaxing this order promised next to no gain, so its structure is the one to which the parallel start relaxed. The list leaves out further states, from +7.9 up.", "The electrons with a U may settle in several states, and this is the lowest that a search found in this cell."]}}